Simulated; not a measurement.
{"formula": "TaCoP", "space_group": "Pnma", "property": "pair of antisites", "of": {"defect": "Co and Ta on each other's sites", "charge": 0}, "method": {"name": "r²SCAN supercell, relaxed in a fixed cell", "program": "dft", "known_error": "It wasn't checked against measurement; in our tests larger cells changed it by up to 0.52 eV, and may change it by more where the two atoms aren't neighbours or leave their sites."}, "notes": ["Two nearby atoms of unlike elements, from among Co and Ta, were exchanged in a ferromagnetic supercell of 72 atoms that repeats every 9.9 Å, and all atoms were relaxed in the fixed cell.", "The values leave out spin–orbit coupling.", "The remaining notes are on the crystal's structure and ground state.", "r²SCAN can give a metal moments that are too large, or that the real one lacks, and can choose the wrong order."], "structure": {"cell": {"a": 6.073, "b": 3.566, "c": 6.94}, "sites": [["Ta", "4c", 0.0223, 0.25, 0.1717], ["Co", "4c", 0.1439, 0.25, 0.5656], ["P", "4c", 0.2795, 0.25, 0.8796]], "relaxed_in": "r²SCAN", "starting_structure": "a calculated one from the Materials Project"}, "values": {"energy_to_exchange_two_nearby_atoms_eV": 2.76}, "ground_state": {"method": "r²SCAN", "program": "dft", "energy_above_hull_meV_per_atom": 0, "magnetic_order": "ferromagnetic"}, "notes_on_the_results": {"notes": ["The cheapest pair is Co–Ta (2.83 Å), whose exchange takes 2.76 eV.", "The mean distance to the atoms that were nearest to each site goes from 2.27 to 2.41 Å with Ta on Co's site (4 P) and from 2.69 to 2.67 Å with Co on Ta's site (1 Ta, 5 Co and 5 P, which end at 2.33 to 2.98 Å). Those atoms are each site's nearest before the swap, and needn't be so afterwards.", "The exchanged atoms' moments: Co +1.5 μB, against +0.7 on its own site. Each is counted in a sphere whose size follows the atom's shortest bond, so part of a change can come from that. It changes the crystal's net moment by −2.22 μB.", "A learned potential (PET-OMat) gave DFT its first guesses, and found no other low minimum by pushing the atoms around this pair, leaving aside any in which it goes back. Also relaxed: Co–Ta (2.74 Å), 0.38 eV higher; Co–Ta (2.80 Å), 0.58 eV higher. That comparison is only on the relaxation's coarser k-points."]}, "run_times": {"this_property": ["The learned potential PET-OMat, relaxations of a supercell with an antisite pair (72 atoms, 3 defect positions): 55 s on 16 vCPUs (AMD EPYC).", "r²SCAN relaxation in a fixed cell, 4 runs (72 atoms, 18 k-points, spin-polarised): from 2.5 min (4 steps) to 5.5 min (6 steps) on 16 vCPUs (AMD EPYC), summing to 16 min.", "r²SCAN single point, 12 runs (spin-polarised): from 16 s (12 atoms, 108 k-points) to 11 min (72 atoms, 160 k-points) on 16 vCPUs (AMD EPYC), summing to 31 min.", "Together these used 13 vCPU-hours.", "Its runs, timed or not, include those on the perfect crystal."]}}